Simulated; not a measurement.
{"material": "Lu₃Si₅ on diamond(001)", "family": "contacts to diamond", "design": {"semiconductor": "diamond", "face": "(001)", "contact": "Lu3Si5", "termination": null}, "name": "Lu₃Si₅ on diamond(001)", "semiconductor": "diamond", "semiconductor_face": "(001)", "contact": "Lu3Si5", "contact_structure": "AlB₂ type with ordered vacancies", "contact_space_group": "P-62m", "spin": "none, so any magnetic order is left out", "terminating_element": null, "segregated_element": null, "method": "Periodic cells of alternating semiconductor and contact, each with two interfaces and its own orientation of the contact, which takes the strain. The learned potential PET-MAD chose each cell's endings and arrangement. Our DFT code then relaxed all but the semiconductor's middle in r²SCAN (PAW, 480 eV). A barrier joins r²SCAN's Fermi level to the bulk's HSE06 band edges through the electrostatic potential in that middle, with spin–orbit coupling in the valence edge. It and the interface energy are means of the cell's two interfaces. The interface energy is against the bulk semiconductor and the strained contact, whose strain energy is the learned potential's, at the chemical potentials given, which are in the middle of any range that is left free, and against the pure element for any added atoms. That with no reservoir has each cell at the potentials that favour it least, of those that the two crystals allow. A relaxation has settled once its forces are under 0.12 eV/Å and the next step promises under 0.03 eV, or once they are under 0.35 eV/Å and two steps have gained under 0.03 eV.", "check_against_measurements": {"summary": "This method failed its comparison with measurements on such contacts. Against published hole barriers of 38 contacts on bare or terminated diamond, it was 0.62 eV off (root mean square), and 0.31 eV too high on average. The difference between two contacts or terminations was 0.66 eV off, which ties with the 0.67 eV of predicting none. Compounds and interface energies are unchecked. That comparison came before terminated faces were made to keep their order, and a rerun of most of those cases was no better. The calculated gap is 5.30 eV, against a measured 5.47 (as quoted by Baumann and Nemanich, Journal of Applied Physics 83, 2072, 1998). So these values are this method's, and aren't known to be a real contact's.", "properties": {}}, "known_limit": "Where our DFT code holds a lanthanide's 4f shell in the core, it uses pslibrary's PAW files with an added f projector. That projector was set by agreement with VASP, so a repeat in VASP isn't wholly independent.", "notes": ["with one cell, the barrier is that of the arrangement found, and another search could give a different one", "the 4f electrons of Lu are held in the core, as for a trivalent atom", "every interface is clean and at 0 K; the search lets the outer 3 to 4 Å of each crystal mix, which for a reactive metal can take up most or all of the contact, as that may be only 11 Å thick", "the search is short and can miss the lowest arrangement, and the barriers have no image lowering or band bending", "the k-mesh is shifted to leave out the zone's centre, so states at a band's very edge aren't sampled; a negative barrier means that the Fermi level lies in the band, and its size is rough", "VASP supplied the band edges' small steps from the k-mesh to the true extrema, and the spin–orbit shift"], "electron_barrier_eV": 4.24, "hole_barrier_eV": 1.06, "hse06_band_gap_eV": 5.3, "interface_energy_J_per_m2": 3.44, "interface_energy_with_no_reservoir_J_per_m2": 3.73, "values_are": "means over the cells", "cells_without_a_result": 0, "barrier_standard_error_eV": 0.14, "barrier_standard_error_is": "from the 0.14 eV by which such a contact's cells usually scatter", "chemical_potentials_against_the_elements_eV": {"C": 0.0, "Lu": -0.87, "Si": -0.52}, "cells": [{"contact_face": "(11-21)", "contact_strains_percent": [3.0, -4.3], "area_angstrom2": 57.1, "formula": "C198Lu18Si26", "electron_barrier_eV": 4.24, "hole_barrier_eV": 1.06, "interface_energy_J_per_m2": 3.44, "k_mesh": [4, 4, 1], "largest_force_eV_per_angstrom": 0.22, "relaxation_settled": true, "thickest_mixed_layer_angstrom": 0.0, "contact_atoms": 44, "contact_atoms_over_3.6_angstrom_from_the_semiconductors": 32, "structure_from_the_learned_potential": {"lattice_angstrom": [[7.553, 0.0, 0.0], [0.0, 7.553, 0.0], [-3.192, 0.725, 34.254]], "species": ["Si", "Si", "Lu", "Lu", "Lu", "Si", "Si", "Si", "Lu", "Lu", "Lu", "Si", "Si", "C", "C", "C", "C", "C", "C", "C", "C", "C", "C", "C", "C", "C", "C", "C", "C", "C", "C", "C", "C", "C", "C", "C", "C", "C", "C", "C", "C", "C", "C", "C", "C", "C", "C", "C", "C", "C", "C", "C", "C", "C", "C", "C", "C", "C", "C", "C", "C", "C", "C", "C", "C", "C", "C", "C", "C", "C", "C", "C", "C", "C", "C", "C", "C", "C", "C", "C", "C", "C", "C", "C", "C", "C", "C", "C", "C", "C", "C", "C", "C", "C", "C", "C", "C", "C", "C", "C", "C", "C", "C", "C", "C", "C", "C", "C", "C", "C", "C", "C", "C", "C", "C", "C", "C", "C", "C", "C", "C", "C", "C", "C", "C", "C", "C", "C", "C", "C", "C", "C", "C", "C", "C", "C", "C", "C", "C", "C", "C", "C", "C", "C", "C", "C", "C", "C", "C", "C", "C", "C", "C", "C", "C", "C", "C", "C", "C", "C", "C", "C", "C", "C", "C", "C", "C", "C", "C", "C", "C", "C", "C", "C", "C", "C", "C", "C", "C", "C", "C", "C", "C", "C", "C", "C", "C", "C", "C", "C", "C", "C", "C", "C", "C", "C", "C", "C", "C", "C", "C", "C", "C", "C", "C", "C", "C", "C", "C", "C", "C", "Si", "Si", "Lu", "Lu", "Si", "Lu", "Si", "Si", "Si", "Lu", "Lu", "Lu", "Si", "Si", "Si", "Si", "Si", "Lu", "Lu", "Lu", "Si", "Si", "Si", "Si", "Si", "Lu", "Lu", "Lu", "Si", "Si", "Si"], "cartesian_positions_angstrom": [[4.449, 0.211, -14.182], [6.515, 5.694, -14.004], [3.709, 4.939, -13.887], [1.357, 7.478, -13.804], [6.297, 2.49, -13.765], [0.945, 4.627, -13.157], [3.509, 2.197, -13.155], [7.178, 0.245, -11.562], [3.966, 7.538, -11.508], [1.297, 2.432, -11.262], [6.33, 5.137, -11.197], [2.642, 5.163, -11.192], [5.305, 2.37, -11.113], [2.525, 3.814, -9.876], [5.043, 3.732, -9.852], [7.546, 3.768, -9.837], [2.52, 0.811, -9.758], [2.518, 6.675, -9.712], [7.531, 6.749, -9.704], [7.532, 0.801, -9.701], [5.045, 6.71, -9.69], [5.037, 0.901, -9.652], [3.778, 3.769, -9.024], [1.25, 3.786, -9.013], [6.307, 3.761, -8.982], [1.27, 1.154, -8.922], [1.249, 6.381, -8.914], [6.279, 6.393, -8.877], [3.757, 1.163, -8.878], [3.788, 6.381, -8.871], [6.297, 1.171, -8.86], [1.239, 5.063, -8.068], [3.758, 2.491, -8.068], [1.266, 2.494, -8.066], [3.788, 5.049, -8.064], [6.291, 5.05, -8.044], [6.306, 2.484, -8.037], [1.262, -0.006, -7.914], [3.772, 7.552, -7.891], [6.291, 0.005, -7.879], [2.511, 5.043, -7.17], [2.511, 2.507, -7.158], [0.01, 2.506, -7.149], [5.029, 2.507, -7.157], [7.546, 5.047, -7.147], [5.038, 5.046, -7.15], [0.005, -0.001, -7.053], [2.515, -0.002, -7.053], [5.031, -0.008, -7.039], [2.514, 3.779, -6.27], [7.557, 3.775, -6.257], [5.033, 3.774, -6.265], [0.005, 6.286, -6.203], [2.514, 6.279, -6.216], [2.516, 1.266, -6.211], [0.003, 1.266, -6.207], [5.03, 6.279, -6.196], [5.028, 1.268, -6.208], [1.261, 3.777, -5.36], [6.292, 3.776, -5.36], [3.775, 3.772, -5.362], [6.295, 6.281, -5.326], [3.767, 6.277, -5.325], [1.263, 6.28, -5.321], [3.773, 1.27, -5.327], [1.26, 1.273, -5.33], [6.29, 1.271, -5.33], [1.258, 5.026, -4.447], [3.775, 5.026, -4.451], [1.259, 2.522, -4.451], [6.297, 5.031, -4.449], [3.777, 2.519, -4.45], [6.295, 2.52, -4.451], [3.776, -0.002, -4.447], [6.295, 7.553, -4.446], [1.261, 0.004, -4.444], [0.0, 0.0, -3.561], [0.0, 2.518, -3.561], [0.0, 5.036, -3.561], [2.518, 0.0, -3.561], [2.518, 2.518, -3.561], [2.518, 5.036, -3.561], [5.036, 0.0, -3.561], [5.036, 2.518, -3.561], [5.036, 5.036, -3.561], [0.0, 1.259, -2.67], [0.0, 3.777, -2.67], [0.0, 6.294, -2.67], [2.518, 1.259, -2.67], [2.518, 3.777, -2.67], [2.518, 6.294, -2.67], [5.036, 1.259, -2.67], [5.036, 3.777, -2.67], [5.036, 6.294, -2.67], [1.259, 6.294, -1.78], [1.259, 1.259, -1.78], [1.259, 3.777, -1.78], [3.777, 6.294, -1.78], [3.777, 1.259, -1.78], [3.777, 3.777, -1.78], [6.294, 6.294, -1.78], [6.294, 1.259, -1.78], [6.294, 3.777, -1.78], [1.259, 7.553, -0.89], [1.259, 2.518, -0.89], [1.259, 5.036, -0.89], [3.777, 7.553, -0.89], [3.777, 2.518, -0.89], [3.777, 5.036, -0.89], [6.294, 7.553, -0.89], [6.294, 2.518, -0.89], [6.294, 5.036, -0.89], [2.518, 5.036, 0.0], [2.518, 0.0, 0.0], [2.518, 2.518, 0.0], [5.036, 5.036, 0.0], [5.036, 0.0, 0.0], [5.036, 2.518, 0.0], [7.553, 5.036, 0.0], [7.553, 0.0, 0.0], [7.553, 2.518, 0.0], [2.518, 6.294, 0.89], [2.518, 1.259, 0.89], [2.518, 3.777, 0.89], [5.036, 6.294, 0.89], [5.036, 1.259, 0.89], [5.036, 3.777, 0.89], [7.553, 6.294, 0.89], [7.553, 1.259, 0.89], [7.553, 3.777, 0.89], [3.777, 3.777, 1.78], [3.777, 6.294, 1.78], [3.777, 1.259, 1.78], [6.294, 3.777, 1.78], [6.294, 6.294, 1.78], [6.294, 1.259, 1.78], [1.259, 3.777, 1.78], [1.259, 6.294, 1.78], [1.259, 1.259, 1.78], [3.777, 5.036, 2.67], [3.777, 7.553, 2.67], [3.777, 2.518, 2.67], [6.294, 5.036, 2.67], [6.294, 7.553, 2.67], [6.294, 2.518, 2.67], [1.259, 5.036, 2.67], [1.259, 7.553, 2.67], [1.259, 2.518, 2.67], [5.036, 2.518, 3.561], [5.036, 5.036, 3.561], [5.036, 0.0, 3.561], [7.553, 2.518, 3.561], [7.553, 5.036, 3.561], [7.553, 0.0, 3.561], [2.518, 2.518, 3.561], [2.518, 5.036, 3.561], [2.518, 0.0, 3.561], [2.512, 6.306, 4.436], [5.035, 3.764, 4.439], [7.55, 3.765, 4.437], [5.036, 6.308, 4.439], [7.553, 6.307, 4.44], [2.517, 3.764, 4.44], [5.033, 1.258, 4.471], [2.512, 1.26, 4.469], [7.558, 1.258, 4.469], [3.775, 6.309, 5.311], [1.251, 3.767, 5.317], [1.256, 6.302, 5.323], [3.779, 3.764, 5.318], [6.294, 3.771, 5.321], [6.295, 6.306, 5.322], [3.774, 1.259, 5.37], [1.255, 1.263, 5.376], [6.297, 1.253, 5.373], [3.779, 5.039, 6.148], [1.256, 5.033, 6.162], [6.297, 5.038, 6.166], [1.243, 2.533, 6.265], [3.785, 2.525, 6.263], [6.292, 7.54, 6.276], [1.258, 7.541, 6.265], [3.778, 7.545, 6.262], [6.291, 2.526, 6.261], [2.522, 5.028, 6.99], [5.038, 5.038, 7.003], [-0.001, 5.041, 7.02], [2.509, 2.543, 7.141], [2.523, 7.533, 7.152], [7.532, 2.539, 7.171], [5.055, 2.542, 7.183], [7.56, 7.52, 7.18], [5.022, 7.536, 7.182], [2.514, 3.859, 7.963], [5.023, 6.204, 7.99], [5.054, 3.87, 7.993], [2.528, 6.19, 7.989], [7.539, 3.877, 8.021], [0.009, 6.202, 8.025], [2.5, 1.27, 8.09], [0.009, 1.249, 8.115], [5.032, 1.269, 8.144], [3.773, 4.144, 8.762], [1.278, 4.212, 8.792], [3.765, 5.872, 8.803], [1.283, 5.841, 8.813], [6.296, 5.904, 8.832], [6.292, 4.222, 8.869], [1.264, 1.269, 8.938], [3.763, 1.311, 8.968], [6.291, 1.21, 8.983], [3.492, 2.685, 10.224], [6.223, 7.405, 10.299], [2.492, 7.46, 10.317], [7.539, 2.56, 10.368], [1.593, 4.769, 10.643], [4.813, 5.08, 10.664], [5.181, 2.729, 12.128], [0.436, 0.228, 12.256], [2.695, 5.872, 12.681], [7.502, 5.037, 12.913], [2.463, 2.663, 12.924], [5.141, -0.009, 12.982], [7.214, 2.182, 13.307], [4.63, 4.689, 13.395], [2.828, 0.352, 14.565], [0.418, 3.508, 15.221], [6.025, 5.487, 15.255], [5.21, 2.729, 15.333], [2.789, 5.217, 15.497], [0.14, 0.33, 15.428], [4.805, 7.431, 15.849], [2.368, 2.347, 15.856], [0.507, 5.598, 17.101], [5.618, 1.274, 17.696], [3.731, 3.184, 17.717], [2.889, 0.415, 17.872], [0.484, 2.927, 18.033], [5.372, 5.587, 18.062], [2.508, 5.125, 18.381], [-0.002, 0.048, 18.296], [5.835, 3.4, 19.785]]}, "structure_relaxed_in_r2scan": {"lattice_angstrom": [[7.553, 0.0, 0.0], [0.0, 7.553, 0.0], [-3.376, 0.471, 34.338]], "species": ["Si", "Si", "Lu", "Lu", "Lu", "Si", "Si", "Si", "Lu", "Lu", "Lu", "Si", "Si", "C", "C", "C", "C", "C", "C", "C", "C", "C", "C", "C", "C", "C", "C", "C", "C", "C", "C", "C", "C", "C", "C", "C", "C", "C", "C", "C", "C", "C", "C", "C", "C", "C", "C", "C", "C", "C", "C", "C", "C", "C", "C", "C", "C", "C", "C", "C", "C", "C", "C", "C", "C", "C", "C", "C", "C", "C", "C", "C", "C", "C", "C", "C", "C", "C", "C", "C", "C", "C", "C", "C", "C", "C", "C", "C", "C", "C", "C", "C", "C", "C", "C", "C", "C", "C", "C", "C", "C", "C", "C", "C", "C", "C", "C", "C", "C", "C", "C", "C", "C", "C", "C", "C", "C", "C", "C", "C", "C", "C", "C", "C", "C", "C", "C", "C", "C", "C", "C", "C", "C", "C", "C", "C", "C", "C", "C", "C", "C", "C", "C", "C", "C", "C", "C", "C", "C", "C", "C", "C", "C", "C", "C", "C", "C", "C", "C", "C", "C", "C", "C", "C", "C", "C", "C", "C", "C", "C", "C", "C", "C", "C", "C", "C", "C", "C", "C", "C", "C", "C", "C", "C", "C", "C", "C", "C", "C", "C", "C", "C", "C", "C", "C", "C", "C", "C", "C", "C", "C", "C", "C", "C", "C", "C", "C", "C", "C", "C", "C", "Si", "Si", "Lu", "Lu", "Si", "Lu", "Si", "Si", "Si", "Lu", "Lu", "Lu", "Si", "Si", "Si", "Si", "Si", "Lu", "Lu", "Lu", "Si", "Si", "Si", "Si", "Si", "Lu", "Lu", "Lu", "Si", "Si", "Si"], "cartesian_positions_angstrom": [[4.434, 0.283, -14.184], [6.513, 5.787, -14.005], [3.716, 5.013, -13.957], [1.416, 7.585, -13.906], [6.343, 2.628, -13.797], [0.976, 4.753, -13.137], [3.566, 2.289, -13.114], [7.464, 0.08, -11.521], [3.8, 7.567, -11.481], [1.271, 2.477, -11.225], [6.273, 5.101, -11.177], [2.663, 5.139, -11.158], [5.261, 2.363, -11.125], [2.52, 3.813, -9.845], [5.028, 3.724, -9.843], [7.548, 3.796, -9.8], [2.518, 0.85, -9.75], [2.52, 6.654, -9.708], [7.558, 6.737, -9.709], [7.55, 0.831, -9.705], [5.045, 6.73, -9.733], [5.041, 0.898, -9.684], [3.777, 3.764, -9.001], [1.252, 3.792, -8.987], [6.299, 3.774, -8.972], [1.273, 1.165, -8.901], [1.264, 6.38, -8.899], [6.287, 6.406, -8.895], [3.764, 1.171, -8.88], [3.789, 6.38, -8.88], [6.3, 1.176, -8.875], [1.253, 5.07, -8.062], [3.766, 2.496, -8.068], [1.268, 2.5, -8.064], [3.792, 5.049, -8.069], [6.286, 5.069, -8.058], [6.3, 2.491, -8.054], [1.262, 0.002, -7.912], [3.775, 7.552, -7.904], [6.292, 0.006, -7.895], [2.524, 5.047, -7.164], [2.521, 2.508, -7.16], [0.006, 2.512, -7.163], [5.032, 2.51, -7.158], [7.55, 5.051, -7.161], [5.035, 5.046, -7.152], [0.003, 0.002, -7.057], [2.515, -0.0, -7.055], [5.033, 0.002, -7.048], [2.517, 3.777, -6.269], [7.555, 3.779, -6.268], [5.037, 3.776, -6.263], [0.0, 6.287, -6.213], [2.52, 6.285, -6.214], [2.516, 1.273, -6.216], [0.007, 1.273, -6.217], [5.037, 6.286, -6.21], [5.033, 1.273, -6.211], [1.259, 3.776, -5.362], [6.298, 3.775, -5.361], [3.776, 3.778, -5.362], [6.295, 6.283, -5.328], [3.778, 6.282, -5.33], [1.26, 6.281, -5.332], [3.773, 1.271, -5.331], [1.262, 1.271, -5.331], [6.298, 1.272, -5.336], [1.259, 5.03, -4.453], [3.776, 5.031, -4.452], [1.26, 2.521, -4.451], [6.294, 5.03, -4.451], [3.776, 2.524, -4.453], [6.294, 2.521, -4.453], [3.776, 0.001, -4.447], [6.295, 7.557, -4.449], [1.258, 0.0, -4.449], [0.0, 0.0, -3.561], [0.0, 2.518, -3.561], [0.0, 5.036, -3.561], [2.518, 0.0, -3.561], [2.518, 2.518, -3.561], [2.518, 5.036, -3.561], [5.036, 0.0, -3.561], [5.036, 2.518, -3.561], [5.036, 5.036, -3.561], [0.0, 1.259, -2.67], [0.0, 3.777, -2.67], [0.0, 6.294, -2.67], [2.518, 1.259, -2.67], [2.518, 3.777, -2.67], [2.518, 6.294, -2.67], [5.036, 1.259, -2.67], [5.036, 3.777, -2.67], [5.036, 6.294, -2.67], [1.259, 6.294, -1.78], [1.259, 1.259, -1.78], [1.259, 3.777, -1.78], [3.777, 6.294, -1.78], [3.777, 1.259, -1.78], [3.777, 3.777, -1.78], [6.294, 6.294, -1.78], [6.294, 1.259, -1.78], [6.294, 3.777, -1.78], [1.259, 7.553, -0.89], [1.259, 2.518, -0.89], [1.259, 5.036, -0.89], [3.777, 7.553, -0.89], [3.777, 2.518, -0.89], [3.777, 5.036, -0.89], [6.294, 7.553, -0.89], [6.294, 2.518, -0.89], [6.294, 5.036, -0.89], [2.518, 5.036, 0.0], [2.518, 0.0, 0.0], [2.518, 2.518, 0.0], [5.036, 5.036, 0.0], [5.036, 0.0, 0.0], [5.036, 2.518, 0.0], [7.553, 5.036, 0.0], [7.553, 0.0, 0.0], [7.553, 2.518, 0.0], [2.518, 6.294, 0.89], [2.518, 1.259, 0.89], [2.518, 3.777, 0.89], [5.036, 6.294, 0.89], [5.036, 1.259, 0.89], [5.036, 3.777, 0.89], [7.553, 6.294, 0.89], [7.553, 1.259, 0.89], [7.553, 3.777, 0.89], [3.777, 3.777, 1.78], [3.777, 6.294, 1.78], [3.777, 1.259, 1.78], [6.294, 3.777, 1.78], [6.294, 6.294, 1.78], [6.294, 1.259, 1.78], [1.259, 3.777, 1.78], [1.259, 6.294, 1.78], [1.259, 1.259, 1.78], [3.777, 5.036, 2.67], [3.777, 7.553, 2.67], [3.777, 2.518, 2.67], [6.294, 5.036, 2.67], [6.294, 7.553, 2.67], [6.294, 2.518, 2.67], [1.259, 5.036, 2.67], [1.259, 7.553, 2.67], [1.259, 2.518, 2.67], [5.036, 2.518, 3.561], [5.036, 5.036, 3.561], [5.036, 0.0, 3.561], [7.553, 2.518, 3.561], [7.553, 5.036, 3.561], [7.553, 0.0, 3.561], [2.518, 2.518, 3.561], [2.518, 5.036, 3.561], [2.518, 0.0, 3.561], [2.521, 6.306, 4.442], [5.037, 3.765, 4.443], [7.552, 3.766, 4.441], [5.038, 6.306, 4.443], [7.553, 6.306, 4.444], [2.517, 3.765, 4.444], [5.037, 1.259, 4.472], [2.519, 1.259, 4.472], [7.551, 1.257, 4.472], [3.781, 6.305, 5.324], [1.253, 3.766, 5.324], [1.26, 6.304, 5.323], [3.779, 3.767, 5.325], [6.296, 3.765, 5.326], [6.295, 6.306, 5.33], [3.779, 1.258, 5.376], [1.257, 1.257, 5.374], [6.295, 1.258, 5.378], [3.779, 5.037, 6.165], [1.256, 5.036, 6.166], [6.296, 5.035, 6.168], [1.253, 2.527, 6.264], [3.78, 2.528, 6.268], [6.292, 7.545, 6.277], [1.263, 7.539, 6.269], [3.777, 7.541, 6.267], [6.295, 2.528, 6.267], [2.519, 5.031, 7.007], [5.039, 5.036, 7.02], [-0.002, 5.037, 7.024], [2.509, 2.546, 7.156], [2.525, 7.528, 7.168], [7.549, 2.541, 7.172], [5.048, 2.537, 7.177], [7.562, 7.521, 7.176], [5.023, 7.538, 7.184], [2.514, 3.86, 7.981], [5.025, 6.207, 7.998], [5.052, 3.86, 7.993], [2.527, 6.189, 8.001], [7.54, 3.875, 8.015], [-0.0, 6.21, 8.014], [2.516, 1.268, 8.073], [0.008, 1.249, 8.098], [5.038, 1.274, 8.115], [3.771, 4.139, 8.795], [1.269, 4.201, 8.81], [3.766, 5.865, 8.844], [1.263, 5.86, 8.819], [6.296, 5.94, 8.829], [6.295, 4.179, 8.868], [1.273, 1.243, 8.907], [3.779, 1.32, 8.95], [6.292, 1.22, 8.958], [3.498, 2.689, 10.212], [6.185, 7.458, 10.284], [2.562, 7.488, 10.286], [7.559, 2.53, 10.338], [1.265, 4.978, 10.622], [4.998, 5.035, 10.604], [5.121, 2.639, 12.12], [0.407, 0.128, 12.231], [2.64, 5.75, 12.59], [7.428, 4.924, 13.034], [2.374, 2.629, 12.976], [5.114, -0.116, 13.009], [7.14, 2.096, 13.284], [4.579, 4.603, 13.362], [2.72, 0.261, 14.516], [0.328, 3.364, 15.274], [5.888, 5.39, 15.299], [5.065, 2.586, 15.269], [2.749, 5.102, 15.506], [0.022, 0.274, 15.463], [4.672, 7.312, 15.872], [2.272, 2.227, 15.896], [0.398, 5.452, 17.057], [5.472, 1.123, 17.692], [3.614, 3.022, 17.759], [2.692, 0.204, 17.861], [0.396, 2.769, 18.108], [5.23, 5.487, 18.126], [2.368, 4.96, 18.423], [-0.135, -0.1, 18.317], [5.686, 3.253, 19.838]]}}], "notes_on_the_results": {"notes": ["the search could add or remove atoms at the chemical potentials given, as if from a reservoir, and the interface energy includes what that gained; had the two crystals been their only source, with pure elements left over, the same cells would give 3.73 J/m², or less if those elements reacted in turn"]}, "run_times": ["structure search with the learned potential PET-MAD (242 atoms): 1,345 s on 16 vCPUs (AMD EPYC).", "r²SCAN relaxation in our DFT code (242 atoms): 1,411 s on 16 vCPUs (AMD EPYC).", "r²SCAN single point in our DFT code (242 atoms): 655 s on 16 vCPUs (Intel Xeon)."]}